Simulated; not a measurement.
{"step": "SiH3N(CH3)2* → N(CH3)2* + SiH3*", "covered_by": "CO*, 10 in the cell, or 8.1 a nm²", "face": "tetragonal MoSi₂(112)", "about": "Part of a network of reactions for the thermal atomic layer deposition of MoSi2 on itself. The slab was cut from the crystal at rev-vdW-DF2's lattice (a = 3.215, c = 7.867 Å), and is 8.3 Å thick, with its lowest 57% of atoms held and Si outermost. In rev-vdW-DF2 it had the lowest surface energy of 19 endings of 9 low-index faces that aren't polar, each in its smallest cell, at chemical potentials midway between those of the film's equilibria with its two neighbouring solids. In rev-vdW-DF2's tests of this slab with Cl, CO and an adatom, a finer k-mesh than the energies' moved an energy of adsorption by up to 0.02 eV (1.8%), a wider cell (where the site was the same) by 0.03 eV (2.3%), and more held layers by 0.09 eV (7.4%), where the percentages are of those energies' mean size. Its outer atoms shift off their symmetric places, in patterns that lie within 0.02 eV a cell of one another. The film is taken to be this form of the crystal, though it may grow in another, or be amorphous.", "method": "Plane-wave PAW DFT in our DFT code. rev-vdW-DF2 made the structures and vibrations, from starts that learned potentials proposed, and r²SCAN+rVV10, optB88-vdW and RPBE are single points on those structures. optB88-vdW is close kin to rev-vdW-DF2, so their agreement shows little. RPBE has no dispersion, so it binds large fragments too weakly, to the slab and to each other. A star marks what is adsorbed. Energies are electronic, with no zero-point energy unless they say so. PET-MAD ran with D3 dispersion. The slab is Mo24Si60, with its lowest 48 atoms held, in a cell of 1.24 nm² by 25 Å, with a dipole correction. Its k-mesh is 2×2 shifted for structures and 3×3 for energies, which are extrapolated from a Gaussian smearing of 0.2 eV. Each energy had a search for lower electronic states. rev-vdW-DF2's also tested for a magnet, and the other methods have spin only where it found one. In a bond or a structure the slab's atoms are marked (s) and the layer's (l), and z is from the slab's highest atom under the layer alone. Atoms count as bonded within 1.22 times the sum of their covalent radii plus 0.1 Å, and hollows of different stacking aren't told apart. Wavenumbers are with the slab held still, so by the reduced mass the stretch of a bond to one of its atoms is too low, by up to about half where that atom is much the lighter. The layer is held still too, so the stretch of a heavy atom's bond to one of its light atoms can be several times too low. The layer's copies are spectators, and whatever the equation names is added to them. Every structure has that same count, which stay whole on the slab but are arranged anew, and its energy is taken against the layer alone, as its own search arranged it, which needn't be the lowest way. What is added can squeeze the spectators into the rest of a small cell, which can cost more than on a wide face at this coverage. Only a metal atom that is added, bare or in a complex, may bond to spectators, and not if one of its ligands is their like. Any other bond to one counts as another species, and so as another step. Whether such a layer would form, or last at a process's temperature, isn't tested here. Each reactant and product is at its lowest found, in a cell of its own with the whole layer. But SiH3N(CH3)2* was sought by landing the free molecule, so a lower form may lie behind a barrier. A path may pass through such a form, and the values still count from the given one.", "the_layer_alone_in_rev-vdW-DF2": {"copies_by_their_bonds": {"C to 1 Si": 3, "C to 1 Mo": 3, "C to 2 Si": 2, "C to 2 Si; O to 1 Si": 1, "C to 1 Mo and 1 Si": 1}, "it_rebuilds_the_face": "It moves atoms of the slab by up to about 1.6 Å."}, "search": "The learned potential PET-MAD began 18 scans and 40 guesses with the bonds half made, tried tops in 80 further arrangements of the spectators, and refined the lowest. DFT tried 1 of its lowest paths, and a lower one may exist. Moves between sites, of the spectators too, are taken to be faster than the step.", "known_errors": ["Against 15 barriers of small molecules on Ru, Rh, Ir and NiAl, derived from measurements (three are those of functionals that match molecular beams, one of them RPBE), the mean absolute error was 0.41 eV (46% of the mean size) in rev-vdW-DF2, 0.50 (55%) in r²SCAN+rVV10, 0.35 (39%) in optB88-vdW and 0.16 (18%) in RPBE. On average rev-vdW-DF2 put the 7 from the gas 0.56 eV (77%) too low, the 5 splittings on the surface 0.29 eV (31%) too low and the 3 recombinations 0.28 eV (22%) too high. In rev-vdW-DF2, 29 differences between them of over 0.2 eV (0.87 on average) were 58% off, and 86% had the right sign. So rev-vdW-DF2 missed our pass mark (0.2 eV and 25%, with differences under 50% off and 85% right in sign). RPBE met it. Trends between faces are barely tested. No measured case had a halogen, a precursor or a large ligand, or was on Mo or a silicide.", "That check is of clean faces. Among spectators only two values were checked, water's binding among O on Ru and CO's barrier to burning among O on Rh (with 0.44 of a layer, against the measured 0.5), and the mean absolute error was 0.18 eV (20% of the mean size) in rev-vdW-DF2, 0.33 (37%) in r²SCAN+rVV10, 0.18 (21%) in optB88-vdW and 0.27 (30%) in RPBE. These are too few for a pass.", "A lower arrangement may exist. A fragment that is no step's reactant has seldom had such a start.", "Of 161 random states and tops on covered faces, a search twice as long from another seed found one lower by over 0.1 eV for 29 (18%), by 1.12 eV at most, and only a higher one for 25. It found one for 1 of the 2 that had none.", "In 14 random cases with no spin in the narrower cells, VASP's r²SCAN+rVV10 gave the saddles' heights over their two ends within 0.008 eV of this program's on average (1.0% of their mean size), and 0.04 eV at worst."], "outcome": "The top is a saddle that was converged on DFT's forces, with a negative curvature along its mode. DFT relaxations from its two sides gave the structures before and after it. Those could stop at 0.05 eV/Å, so either may be a shelf and no true minimum.", "top_above_the_free_molecule_eV": {"covered": {"r²SCAN+rVV10": 0.94, "optB88-vdW": 1.22, "RPBE": 3.06, "signs": "agree"}, "clean": {"rev-vdW-DF2": -0.84, "r²SCAN+rVV10": -0.88, "optB88-vdW": -0.83, "RPBE": 0.19}}, "rise_of_the_top_from_the_clean_face_eV": {"r²SCAN+rVV10": 1.82, "optB88-vdW": 2.05, "RPBE": 2.86, "signs": "agree"}, "in_rev-vdW-DF2": {"apart": {}, "along_the_path": {"before": {"eV_against_the_top_on_the_structures_mesh": -0.58, "parting_N5–Si10_Å": 1.86, "bonded": "N to 1 Si"}, "top": {"eV_against_the_top_on_the_structures_mesh": 0.0, "parting_N5–Si10_Å": 2.42, "bonded": "N to 1 Si; Si to 1 Si"}, "after": {"eV_against_the_top_on_the_structures_mesh": -0.78, "parting_N5–Si10_Å": 3.81, "bonded": "N to 1 Si; Si to 1 Si"}}, "at_the_top": {"bonds_to_the_slab_Å": {"N5–Si(s)": [1.83], "Si10–Si(s)": [2.46]}, "own_bonds_Å": {"C1–N5": 1.48, "N5–C6": 1.48, "Si10–H11": 1.5, "Si10–H12": 1.49, "Si10–H13": 1.52}, "bader_charge_e": -0.28, "bader_charges_e": {"C1": 0.3, "N5": -1.39, "C6": 0.3, "Si10": 2.19}, "work_function_eV": {"the_layer_alone": 5.34, "with_it": 5.24}, "to_the_nearest_spectators_Å": ["H13–C(l) 2.64", "H4–O(l) 2.74", "H7–O(l) 2.78"], "structure_Å": "C1 0.00 0.00 2.34; H2 -0.92 0.36 1.85; H3 -0.27 -0.44 3.31; H4 0.66 0.86 2.50; N5 0.65 -1.05 1.51; C6 1.88 -1.53 2.17; H7 2.66 -0.75 2.20; H8 1.64 -1.82 3.21; H9 2.27 -2.41 1.66; Si10 -0.92 -2.89 1.53; H11 -0.90 -3.38 2.95; H12 -1.81 -1.70 1.43; H13 0.34 -3.46 0.88; Si(s) 0.75 -0.71 -0.28; Si(s) -1.97 -3.91 -0.45; C(l) 2.03 -5.40 0.33; O(l) 3.13 2.05 2.35; O(l) 5.10 -1.91 1.51"}}, "notes": ["In rev-vdW-DF2 the reactant's state has a rearranged layer and slab, which by themselves lie 1.03 eV below those against which the top is taken. The path wasn't joined to it, so no energy or rate is taken from that state."], "notes_on_the_results": {"doubts": ["The top, with the layer, moves an atom of the slab by about 0.78 Å, so it doesn't simply lie on the face as that was cut."]}, "run_times": ["a search for a fragment's layers with the learned potential PET-MAD (128 atoms): 5,764 s on 16 vCPUs (AMD EPYC).", "anneals by molecular dynamics, and relaxations with a learned potential, and not DFT (104 atoms): 109 s on one shared H100.", "relaxations with a learned potential, and not DFT (104 atoms): 1 s on one shared H100.", "rev-vdW-DF2 relaxation of a slab in our DFT code, 5 runs (104 atoms): 157 to 288 s each on 16 vCPUs (AMD EPYC, Intel Xeon).", "rev-vdW-DF2 single point on a slab in our DFT code, with a search for lower electronic states, 3 runs (104 to 117 atoms): 41 to 262 s each on 16 vCPUs (AMD EPYC, Intel Xeon).", "a search for a fragment's poses with the learned potential PET-MAD (97 atoms): 1,043 s on 16 vCPUs (AMD EPYC).", "a search for a step's saddles with the learned potential PET-MAD, 2 runs (97 to 117 atoms): 2,340 to 2,513 s each on 16 vCPUs (AMD EPYC).", "a search for a fragment's poses among spectators with the learned potential PET-MAD (117 atoms): 1,006 s on 16 vCPUs (Intel Xeon).", "rev-vdW-DF2 search for a saddle and its ends in our DFT code, with the learned potential PET-MAD choosing the steps (117 atoms): 1,398 s on 16 vCPUs (Intel Xeon).", "r²SCAN+rVV10 single point on a slab in our DFT code, with a search for lower electronic states, 2 runs (104 to 117 atoms): 115 to 156 s each on 16 vCPUs (AMD EPYC).", "optB88-vdW single point on a slab in our DFT code, with a search for lower electronic states, 2 runs (104 to 117 atoms): 49 to 62 s each on 16 vCPUs (AMD EPYC).", "RPBE single point on a slab in our DFT code, with a search for lower electronic states, 2 runs (104 to 117 atoms): 33 to 43 s each on 16 vCPUs (AMD EPYC).", "rev-vdW-DF2 force constants of an adsorbate by finite differences in our DFT code, 3 runs (117 atoms): 288 to 637 s each on 16 vCPUs (AMD EPYC, Intel Xeon)."]}